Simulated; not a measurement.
{"formula": "SiC", "space_group": "P6_3mc", "property": "a dopant's or impurity's charge states, levels and formation energy", "of": {"defect": "interstitial Na"}, "series": ["Guests between the atoms in SiC (P6_3mc)", "Na between the atoms in different crystals"], "results": {"r²SCAN": {"method": {"name": "r²SCAN supercell at one k-point, searched from several starting structures in PBEsol, corrected for its size, and set against HSE06's band edges, with the energies of the states that are stable or nearly so from a larger supercell of 184 atoms", "program": "VASP 6.6.1 for the supercells and the alignment of the band edges, and our DFT code for the host's permittivities, gap in HSE06 and competing phases, with our own scripts for the search, the relaxations and the size correction", "known_error": "As it's run here, against 10 measured levels of interstitials (all in Si or Ge), this method was 0.08 eV off on average, or 7% of the gap (18% at worst), where guessing mid-gap is 27% off. Any that it didn't find in the gap (2) count as at its edge. That passed our mark. The tests of the method as it's run here weren't blind: the calculation, and our rules for which values count, were refined after results on those cases had been seen, though nothing was fitted to them. Formation energies were checked only for 8 interstitial 3d metals in Si, and were 0.43 eV (16%) from measured ones on average, and mostly too low.", "formation_energies": "They are VASP's, all raised by 0.04 eV, which is our DFT code's difference from it on single points at a charge of +1, each with its own elements. That is because VASP's PAW files here are lighter."}, "values": {"host_band_gap_in_HSE06_eV": 3.14, "stable_charges": [1, 0], "transition_levels": [{"charges": "+1/0", "rests_on": "a hydrogen-like model with r²SCAN's band mass", "above_valence_band_eV": 3.09, "below_conduction_band_eV": 0.05, "kind": "shallow donor"}], "formation_energy_with_fermi_level_at_valence_band_top_eV": {"+1": 3.91, "0": 7.0}, "formation_energy_with_fermi_level_in_mid_gap_eV": 5.48, "growth_for_these_energies": {"favours_the_defect": "most", "chemical_potentials_from_elements_at_0_K_eV": {"Na": 0.0}, "in_equilibrium_with": ["elemental Na"]}}, "bader_charges": {"method": "Bader's partition of r²SCAN's density in our DFT code, on VASP's structures and spins, in units of e. They are usually much smaller than formal charges.", "by_the_cell's_charge": {"+1": {"guest": 0.75, "nearest_neighbours": [{"element": "Si", "count": 6, "mean_charge": 2.82, "in_the_perfect_crystal": 2.89}, {"element": "C", "count": 6, "mean_charge": -2.83, "in_the_perfect_crystal": -2.89}]}}}, "second_code": {"method": "Our DFT code repeated the stable states in r²SCAN as single points on VASP's structures and spins, with its own PAW files and its own energies of the elements. It then searched each for a lower electronic state, with the spin free and the atoms held. The structures, the band edges, any change in a larger supercell and any hydrogen-like estimate are taken from the first calculation, so those aren't checked.", "formation_energy_from_the_elements_in_mid_gap": {"VASP_eV": 5.45, "dft_eV": 5.48, "difference_as_percent": 0.6}, "search_by_charge": {"+1": "It found no state more than 0.05 eV lower."}}}, "HSE06": {"method": {"name": "HSE06 supercell at one k-point, with the atoms relaxed from where r²SCAN left them after a search in PBEsol, and corrected for its size, with r²SCAN's changes of energy in a larger supercell of 184 atoms", "program": "Our DFT code, after the semilocal runs in VASP 6.6.1, with our own scripts for the search, the relaxations and the size correction", "known_error": "As it's run here, against 9 measured levels of interstitials (all in Si or Ge), this method was 0.13 eV off on average, or 12% of the gap (28% at worst), where guessing mid-gap is 26% off. Any that it didn't find in the gap (2) count as at its edge. That missed our pass mark, since it lacked over a fifth of the levels. It gave no value for 1 more. The tests of the method as it's run here weren't blind: the calculation, and our rules for which values count, were refined after results on those cases had been seen, though nothing was fitted to them."}, "values": {"host_band_gap_eV": 3.14, "stable_charges": [1, 0], "transition_levels": [{"charges": "+1/0", "rests_on": "a hydrogen-like model with r²SCAN's band mass", "above_valence_band_eV": 3.09, "below_conduction_band_eV": 0.05, "kind": "shallow donor"}]}}, "DD-RSH-CAM": {"method": {"name": "DD-RSH-CAM supercell at one k-point, with the atoms relaxed from where r²SCAN left them after a search in PBEsol, and corrected for its size, with r²SCAN's changes of energy in a larger supercell of 184 atoms", "program": "Our DFT code, after the semilocal runs in VASP 6.6.1, with our own scripts for the search, the relaxations and the size correction", "known_error": "As it's run here, against 9 measured levels of interstitials (all in Si or Ge), this method was 0.23 eV off on average, or 20% of the gap (54% at worst), and mostly too high, where guessing mid-gap is 26% off. Any that it didn't find in the gap (2) count as at its edge. That missed our pass mark, since it lacked over a fifth of the levels. It gave no value for 1 more. The tests of the method as it's run here weren't blind: the calculation, and our rules for which values count, were refined after results on those cases had been seen, though nothing was fitted to them."}, "values": {"host_band_gap_eV": 3.34, "stable_charges": [1, 0], "transition_levels": [{"charges": "+1/0", "rests_on": "a hydrogen-like model with r²SCAN's band mass", "above_valence_band_eV": 3.29, "below_conduction_band_eV": 0.05, "kind": "shallow donor"}]}}}, "agreement": "The functionals r²SCAN, HSE06 and DD-RSH-CAM agree that this defect can turn positive (a donor level), and that it is stable at a charge of +1 and 0. A level counts here however deep it is, and needn't dope the crystal. The one level that can be compared is (+1/0): r²SCAN, HSE06 and DD-RSH-CAM make it shallow by the same hydrogen-like model, and differ by 1% of the gap. These results aren't independent: the hybrids start from r²SCAN's structures and spins, or from each other's, and try no other charge, and r²SCAN takes HSE06's band edges.", "formation_energy_from_the_elements_in_mid_gap": {"about": "The guest comes from its element at 0 K, and any atom that it replaces returns to its own, so no compound limits their chemical potentials. The Fermi level is in the middle of HSE06's gap, and each method has its own lowest charge there. The elements have r²SCAN's structures and magnetic orders in each method, but for weak moments and moves worth under 0.05 eV, and any change that r²SCAN found in a larger supercell is added in each. Unless it's noted otherwise, the r²SCAN and rev-vdW-DF2 values are VASP's, shifted by our DFT code's difference from it on single points in r²SCAN. The HSE06 value comes from the same code and supercells as its levels, with no dispersion forces. The rev-vdW-DF2 value comes from single points in VASP on r²SCAN's structures and spins, at each charge within 0.5 eV of the lowest in r²SCAN. HSE06's and rev-vdW-DF2's formation energies haven't been checked against measurements.", "r²SCAN": {"program": "VASP, shifted towards our DFT code", "charge": 1, "energy_eV": 5.48}, "HSE06": {"program": "our DFT code", "charge": 1, "energy_eV": 5.63, "by_charge_with_fermi_level_at_valence_band_top_eV": {"+1": 4.07}}, "rev-vdW-DF2": {"program": "VASP, shifted towards our DFT code", "charge": 1, "energy_eV": 5.61}, "agreement": {"on_the_sign": "they agree", "spread_eV": 0.15, "spread_as_percent_of_the_mean_size": 3}}, "explaining_quantities": {"about": "These are for the first supercell, and the charges that came out stable, except those whose energy is only an estimate. Each functional relaxes from the last one's structure, and stops once it's predicted to gain under 8 meV more (16 in r²SCAN, after its first step), so distances may be a few hundredths of an Å off its own minimum, or still the last one's. One k-point can split bonds that should be equal, by as much as 6% for a soft centre in a narrow gap, and so a splitting of that size doesn't show a real distortion. A guest's move off its site may be false too. Orbitals are Kohn–Sham ones at the supercell's one k-point, which misses the band edges, and count from that functional's own valence-band top with no correction for the cell's charge, so they aren't transition levels. The nearest atoms needn't all be bonded.", "host_band_edges_on_r²SCAN's_structure_with_the_mean_potentials_aligned": {"r²SCAN": {"valence_band_top_eV": 0.0, "conduction_band_bottom_eV": 2.61}, "HSE06": {"valence_band_top_eV": -0.48, "conduction_band_bottom_eV": 2.66}}, "host_static_permittivity_in_r²SCAN_principal_values": [9.8, 9.8, 10.4], "r²SCAN": {"moments_and_shares": "within VASP's atomic spheres", "by_charge": {"+1": {"nearest_atoms_Å": {"C": [2.09, 2.09, 2.09, 2.37, 2.37, 2.37], "Si": [2.18, 2.18, 2.18, 2.47, 2.47, 2.47]}, "largest_move_of_a_host_atom_Å": 0.18, "the_cell's_moment_μB": 0, "highest_filled_orbital": {"eV": -0.21, "percent_on_the_guest": 0}, "lowest_empty_orbital": {"eV": 2.9, "percent_on_the_guest": 0}}}}, "HSE06": {"moments_and_shares": "Hirshfeld's and Voronoi's, in our DFT code", "by_charge": {"+1": {"nearest_atoms_Å": {"C": [2.09, 2.09, 2.09, 2.36, 2.36, 2.36], "Si": [2.19, 2.19, 2.19, 2.47, 2.47, 2.47]}, "largest_move_of_a_host_atom_Å": 0.18, "the_cell's_moment_μB": 0, "highest_filled_orbital": {"eV": -0.21, "percent_on_the_guest": 0}, "lowest_empty_orbital": {"eV": 3.45, "percent_on_the_guest": 0}}}}, "DD-RSH-CAM": {"moments_and_shares": "Hirshfeld's and Voronoi's, in our DFT code", "by_charge": {"+1": {"nearest_atoms_Å": {"C": [2.08, 2.08, 2.08, 2.36, 2.36, 2.36], "Si": [2.19, 2.19, 2.19, 2.47, 2.47, 2.47]}, "largest_move_of_a_host_atom_Å": 0.18, "the_cell's_moment_μB": 0, "highest_filled_orbital": {"eV": -0.22, "percent_on_the_guest": 0}, "lowest_empty_orbital": {"eV": 3.66, "percent_on_the_guest": 0}}}}}, "structure": {"host": {"relaxed_in": "r²SCAN", "relaxed_by": "our DFT code", "cell": {"a": 3.078, "c": 10.077}, "sites": [["Si", "2a", 0, 0, 0], ["Si", "2b", "1/3", "2/3", 0.2501], ["C", "2a", 0, 0, 0.1874], ["C", "2b", "1/3", "2/3", 0.4381]], "starting_structure": "a calculated one from the Alexandria database"}, "defect_in_r²SCAN": {"supercell_vectors_Å": [[0.0, 0.0, 10.077], [9.233, 5.331, 0.0], [0.0, 10.662, 0.0]], "the_16_nearest_atoms_from_the_guest_by_charge_Å": {"+1": [["C", 0.0, -1.84, 0.99], ["C", -1.59, 0.92, 0.99], ["C", 1.59, 0.92, 0.99], ["Si", 0.0, -1.93, -1.0], ["Si", 1.67, 0.97, -1.0], ["Si", -1.68, 0.97, -1.0], ["C", -1.55, -0.89, -1.55], ["C", 1.55, -0.89, -1.56], ["C", 0.0, 1.79, -1.56], ["Si", 1.6, -0.92, 1.65], ["Si", -1.6, -0.92, 1.65], ["Si", 0.0, 1.85, 1.65], ["Si", 3.08, -1.78, -0.92], ["Si", 0.0, 3.56, -0.92], ["Si", -3.09, -1.78, -0.92], ["C", 3.1, -1.79, 0.98]]}}}, "notes": {"on all the methods": ["Charges from +1 to −1 were calculated, in a supercell of 96 atoms whose images lie 10.1 Å apart. There, at one mean-value k-point, away from Γ, VASP relaxed 26 defect structures with PBEsol, and then, with r²SCAN, the best at each charge that the defect held. A relaxation stops, often at its first step in the second functional, once it is predicted to gain under 4 meV more in the first or 8 meV in the second (16 after its first step), and that gain is counted. One that runs out of steps may have up to 50 meV left. The size correction (after Kumagai and Oba) uses a static permittivity of 9.8 to 10.4 by axis. Of the structures in PBEsol, 12 began from random places, at a charge of +1. Where PBEsol left other forms near the best there, the lowest few were relaxed in r²SCAN too. That stage found no clearly lower state that is counted.", "Only its likeliest places and some random ones were calculated, so a lower one may have been missed.", "A guest that takes a host atom's site, and leaves that atom between the others, can count as this defect too, but the search often misses such forms. The values aren't compared with those of the two as separate defects, which may cost less.", "Only the nearest neighbours are listed, so longer bonds may be left out.", "Every value leaves out spin–orbit coupling, which in r²SCAN hardly changes the host's gap.", "The host was relaxed with its symmetry kept. On a coarser k-mesh that both codes took, VASP's gap with the supercell's PAW files differs from our DFT code's in HSE06 by +0.004 eV (+0.1%), and in DD-RSH-CAM by +0.027 eV (+0.8%).", "DD-RSH-CAM's share of exact exchange comes from the electronic permittivity in r²SCAN, and wasn't made self-consistent. Fitted to the screening in the random-phase approximation on r²SCAN's bands, its inverse range is 1.45 Å⁻¹.", "The search can still miss a lower structure. In 91 settled defects of a random sample, twelve further random starting structures at each charge that they held lowered the least energy at some Fermi level by over 0.1 eV in 11, in r²SCAN's first supercell. The median of those falls was 0.4 eV (17% of the gap), and the largest 1.9 eV. Counting unstable charges too, 27 of 424 states fell by over 0.1 eV. This record's values include no such further random structures.", "To scale any error here, 0.1 eV is 3.2% of this crystal's gap in HSE06. The tests and other runs of ours that the methods' notes cite mostly used earlier builds of the programs."], "on r²SCAN": ["Aligned by the mean electrostatic potential, HSE06's valence-band top lies 0.48 eV below r²SCAN's, and its conduction-band bottom 0.05 eV above r²SCAN's, whose gap is 2.61 eV with the supercell's settings. Unless it is said below, a deep level stays put while those edges move, so its depth changes by that edge's shift.", "With r²SCAN, VASP also relaxed the states that are stable or nearly so in a larger supercell, of 184 atoms whose images lie 13.0 Å apart, and corrected them likewise. That changed their energies by −0.02 eV at +1. The results include those changes, while the structures are the first cell's. Any other charge takes the change of the nearest one that was repeated. Counting from the valence-band top, the first cell alone gave (+1/0) shallow, about 0.048 eV from the conduction-band bottom by a hydrogen-like model.", "The level (+1/0) is shallow: no deeper state of its electron was found by a search that began in PBEsol, and a hydrogen-like model with a calculated band mass of 0.35 free-electron masses binds it by roughly 0.048 eV.", "At a charge of +1, it has 6 C at 2.09 to 2.37 Å and 6 Si at 2.18 to 2.47 Å.", "HSE06 often makes so wide a gap too narrow, by a few tenths of an eV or, in the widest, by over 2 eV, so levels may lie further from one edge or both than is given, and one just inside the true gap may be missed. The edges' error also passes into the formation energies of charged states, and of those with a shallow or localised carrier.", "The chemical potentials rest on energies at 0 K in r²SCAN, by our DFT code, of the elements, the host and any competing phases, each relaxed within its symmetry and searched for lower magnetic states in small cells. Those phases were picked from lists of known and predicted crystals by earlier calculations and learned potentials' estimates, so one may have been missed. Unmeasured cells that seem to be only the host with a little of the guest weren't counted."], "on HSE06": ["Our DFT code then relaxed the perfect cell and two of the defect's structures in HSE06, on the same lattice. The perfect cell's atoms hardly moved. The valence-band top and the gap of 3.14 eV are HSE06's by our DFT code for the crystal's own cell, whose atoms were relaxed likewise, but on a k-mesh and with its symmetry kept. That hardly changed the gap.", "At each structure's end our DFT code searched for a lower electronic state, with the net spin free. The atoms were held in that search, so it can miss a state that is lower only once they have moved. For the states that count it found none more than 0.03 eV lower.", "With r²SCAN, VASP also relaxed the states that are stable or nearly so in a larger supercell, of 184 atoms whose images lie 13.0 Å apart, and corrected them likewise. That changed their energies by −0.02 eV at +1. HSE06 wasn't run in that cell, and its energies at those charges are given the same changes. Any other charge takes the change of the nearest one that was repeated.", "As the Fermi level rises through the gap, the defect's charge goes from +1 to 0. (+1/0) is shallow: no deeper state of its electron was found, and a hydrogen-like model with a calculated band mass of 0.35 free-electron masses binds it by roughly 0.048 eV. No negative state was found to be stable in the gap.", "Counting from the valence-band top, the study from r²SCAN's energies, in the same gap, has (+1/0) shallow, about 0.048 eV from the conduction-band bottom by a hydrogen-like model.", "At a charge of +1, it has 6 C at 2.09 to 2.36 Å and 6 Si at 2.19 to 2.47 Å.", "In HSE06 some of the charge is in a band at a charge of 0, so that state is left out.", "The defect's own relaxation in HSE06 gained 0.01 eV at +1.", "These further numbers aren't settled. A state at a charge of 0 isn't counted, since some of the charge is in a band. If it is counted, then by HSE06's own states, at +1 and 0, (+1/0) lies 0.03 eV inside the conduction band. The energy of so spread an electron depends on the cell. At its one k-point, the perfect crystal's lowest empty level lies 0.40 eV above the conduction-band bottom, and the electron gains up to 0.13 eV by exchange with itself.", "A shallow level's depth isn't the hybrid's own, since the model takes the mass and permittivity that the study in r²SCAN used. HSE06 often makes so wide a gap too narrow, by a few tenths of an eV or, in the widest, by over 2 eV, so levels may lie further from one edge or both than is given, and one just inside the true gap may be missed."], "on DD-RSH-CAM": ["Our DFT code then relaxed the perfect cell and two of the defect's structures in DD-RSH-CAM, on the same lattice. The perfect cell's atoms hardly moved. The valence-band top and the gap of 3.34 eV are DD-RSH-CAM's by our DFT code for the crystal's own cell, whose atoms were relaxed likewise, but on a k-mesh and with its symmetry kept. That hardly changed the gap. DD-RSH-CAM's share of exact exchange falls from 100% at short range to 15% at long range, which is the inverse of the crystal's electronic permittivity, and is half way between at 0.3 Å.", "At each structure's end our DFT code searched for a lower electronic state, with the net spin free. The atoms were held in that search, so it can miss a state that is lower only once they have moved. For the states that count it found none more than 0.03 eV lower.", "With r²SCAN, VASP also relaxed the states that are stable or nearly so in a larger supercell, of 184 atoms whose images lie 13.0 Å apart, and corrected them likewise. That changed their energies by −0.02 eV at +1. DD-RSH-CAM wasn't run in that cell, and its energies at those charges are given the same changes. Any other charge takes the change of the nearest one that was repeated.", "As the Fermi level rises through the gap, the defect's charge goes from +1 to 0. (+1/0) is shallow: no deeper state of its electron was found, and a hydrogen-like model with a calculated band mass of 0.35 free-electron masses binds it by roughly 0.048 eV. No negative state was found to be stable in the gap.", "Counting from the valence-band top, the study from r²SCAN's energies, in HSE06's gap of 3.1 eV, has (+1/0) shallow, about 0.048 eV from the conduction-band bottom by a hydrogen-like model.", "At a charge of +1, it has 6 C at 2.08 to 2.36 Å and 6 Si at 2.19 to 2.47 Å.", "In DD-RSH-CAM some of the charge is in a band at a charge of 0, so that state is left out.", "The defect's own relaxation in DD-RSH-CAM gained 0.01 eV at +1.", "These further numbers aren't settled. A state at a charge of 0 isn't counted, since some of the charge is in a band. If it is counted, then by DD-RSH-CAM's own states, at +1 and 0, (+1/0) lies 0.11 eV below the conduction-band bottom. The energy of so spread an electron depends on the cell. At its one k-point, the perfect crystal's lowest empty level lies 0.41 eV above the conduction-band bottom, and the electron gains up to 0.27 eV by exchange with itself.", "A shallow level's depth isn't the hybrid's own, since the model takes the mass and permittivity that the study in r²SCAN used."]}, "run_times": ["HSE06 single point, with a search for lower states, in our DFT code (96 atoms): 147 s on 8 vCPUs (AMD EPYC).", "HSE06 relaxation, with a search for lower states, in our DFT code, 3 runs (96 to 97 atoms): 65 to 658 s each on 8 vCPUs (AMD EPYC, Intel Xeon).", "HSE06 band edges of the host in our DFT code, 2 runs (8 atoms): 6 to 9 s each on 16 vCPUs (AMD EPYC).", "HSE06 relaxation of the host's own cell in our DFT code (8 atoms): 11 s on 8 vCPUs (AMD EPYC).", "DD-RSH-CAM single point, with a search for lower states, in our DFT code (96 atoms): 237 s on 8 vCPUs (AMD EPYC).", "DD-RSH-CAM relaxation, with a search for lower states, in our DFT code, 3 runs (96 to 97 atoms): 75 to 445 s each on 8 vCPUs (AMD EPYC).", "DD-RSH-CAM band edges of the host in our DFT code, 2 runs (8 atoms): 7 to 9 s each on 16 vCPUs (AMD EPYC).", "DD-RSH-CAM relaxation of the host's own cell in our DFT code (8 atoms): 19 s on 8 vCPUs (AMD EPYC).", "HSE06 single point of a reference in our DFT code (1 atoms): 16 s on 8 vCPUs (AMD EPYC).", "r²SCAN single point, with a search for lower states, in our DFT code, 2 runs (96 to 97 atoms): 39 to 58 s each on 8 vCPUs (AMD EPYC).", "r²SCAN single point of a reference in our DFT code (1 atoms): 5 s on 8 vCPUs (Intel Xeon)."]}